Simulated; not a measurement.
{"formula": "La2AgAu3Zn4", "space_group": "P-4m2", "property": "Bader charges", "method": {"name": "r²SCAN, with Bader's analysis of the density", "program": "our DFT code", "known_error": "In our tests on over 100 crystals, our DFT code's and VASP's mean charges of an element differed by 0.01 e in the median, and by about 0.3 e at most, in perchlorates, where our DFT code's match a calculation with all the electrons."}, "notes": ["Sites are numbered by element in the order of the structure's list, and are given only where an element's atoms differ by 0.05 e or more.", "A Bader charge is not an oxidation state: in a salt it's usually smaller, and in an alloy it also counts how the atoms share the space.", "Our own script averages the atoms' charges, and gives any maximum of the density on a bond between two like atoms of a non-metal or metalloid to those atoms.", "Electrons between the atoms, as in an electride, count as an atom's unless the density has a maximum there.", "The values leave out spin–orbit coupling."], "values": {"mean_charges_e": {"La": 1.65, "Ag": -0.39, "Au": -1.18, "Zn": 0.16}, "charges_of_unlike_sites_e": {"Au1": -0.95, "Au2": -1.29, "Zn1": 0.21, "Zn2": 0.21, "Zn3": 0.1}, "mean_basin_volumes_Å3": {"La": 22.8, "Ag": 21.1, "Au": 26.2, "Zn": 15.4}}, "structure": {"cell": {"a": 4.329, "c": 11.048}, "sites": [["La", "2g", 0, 0.5, 0.2553], ["Ag", "1a", 0, 0, 0], ["Au", "1b", 0.5, 0.5, 0], ["Au", "2g", 0, 0.5, 0.6356], ["Zn", "1c", 0.5, 0.5, 0.5], ["Zn", "1d", 0, 0, 0.5], ["Zn", "2g", 0, 0.5, 0.868]], "relaxed_in": "r²SCAN", "starting_structure": "a calculated one from the Alexandria database"}, "ground_state": {"method": "r²SCAN", "program": "our DFT code", "energy_above_hull_meV_per_atom": 17, "magnetic_order": "none"}, "run_times": {"this_property": ["Our DFT code, r²SCAN single point with Bader charges (10 atoms, 432 k-points): 47 s on 4 vCPUs (AMD EPYC)."]}}